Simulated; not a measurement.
{"formula": "PbCuPdF6", "space_group": "C2", "property": "orbital make-up of the electronic states", "method": {"name": "r²SCAN+U (U = 3 eV on Cu), with Löwdin's projections of the states", "program": "our DFT code", "known_error": "In our tests on eleven compounds of Cr to Ni, VASP's U, which acts on other orbitals than our DFT code's, gave the d states 1 to 9 points more of the valence edge, in one made the lowest empty state another band's, and moved the d states' centre up by up to 0.4 eV and the anion's p down by up to 0.6 in the five where those were compared, while another choice of orbitals often changes a share by 10 to 60% of itself."}, "notes": ["Our DFT code projects the states on free atoms' orbitals, made orthogonal by Löwdin's method, and our own script averages over energy, so counts and shares are approximate.", "A shell's centre is the mean energy of the middle 80% of its filled states, over all its element's atoms, and its marks are the means around their 10% and 90% points. Its count includes its share of the bonds, so a formally empty shell has one too.", "What a shell has below the lowest energy that is counted, as in the 2s bands of N, O and F, is left out, so its count can be short.", "Energies are from the valence-band top, and states are counted down to −12 eV, or −17 for Pb 6s. A shell may have gaps between its marks, so its centre is a mean and needn't be a level. Weight in a distant band can pull a mark far out, and the centre too.", "The U lowers the filled states of the shell that it acts on and raises the empty ones, so these figures depend on its size.", "The shares of the highest filled and the lowest empty state are means over any states that are degenerate with them. Those within 0.3 eV can differ, since a flatter band nearby can outweigh that state.", "The rest of the states lies in shells that aren't named, such as most elements' outer s, or in no orbital, as between the atoms. Most metals' empty p shells aren't projected on, so their neighbours' counts and shares take in part of that weight.", "These states are calculated without spin–orbit coupling, which would split Pb 6p.", "The remaining notes are on the crystal's structure and ground state.", "In our tests on five chlorides and bromides, the gap in r²SCAN with a U was up to 1.5 eV too narrow. We have tested no fluoride, whose gap may be several eV too narrow.", "r²SCAN+U can choose the wrong magnetic order, or give one to a crystal that really has none.", "Where Cu is beyond divalent, the gap and the moments can be false: r²SCAN with a U gave both to LaCuO₃, whose films are paramagnetic metals (Wang et al., arXiv:2504.07369, 2025)."], "caution": "The crystal's structure or ground state is in some doubt; see the notes after the results.", "structure": {"cell": {"a": 6.257, "b": 8.827, "c": 5.199, "beta": 97.61}, "sites": [["Pb", "2a", 0, 0, 0], ["Cu", "2b", 0, 0.3351, 0.5], ["Pd", "2b", 0, 0.6778, 0.5], ["F", "4c", 0.1193, 0.1938, 0.7481], ["F", "4c", 0.1468, 0.5045, 0.7036], ["F", "4c", 0.1798, 0.8346, 0.6904]], "relaxed_in": "r²SCAN+U (U = 3 eV on Cu)", "starting_structure": "a calculated one from the Alexandria database"}, "values": {"filled_shells": {"Pb 6s": {"electrons_per_atom": 1.9, "centre_eV": -5.55, "lower_mark_eV": -8.0, "upper_mark_eV": -1.7}, "Pb 6p": {"electrons_per_atom": 0.6, "centre_eV": -4.64, "lower_mark_eV": -6.6, "upper_mark_eV": -1.8}, "Cu 3d": {"electrons_per_atom": 9.1, "centre_eV": -4.11, "lower_mark_eV": -6.4, "upper_mark_eV": -2.3}, "Pd 4d": {"electrons_per_atom": 8.4, "centre_eV": -1.34, "lower_mark_eV": -5.7, "upper_mark_eV": -0.1}, "F 2p": {"electrons_per_atom": 5.6, "centre_eV": -4.34, "lower_mark_eV": -6.4, "upper_mark_eV": -2.2}}, "shares_within_0.3_eV_of_the_valence_band_top_percent": {"Pd 4d": 78, "F 2p": 14, "Pb 6s": 1, "Pb 6p": 1, "the rest": 7}, "shares_within_0.3_eV_of_the_conduction_band_bottom_percent": {"Cu 3d": 55, "Pd 4d": 19, "F 2p": 19, "Pb 6p": 2, "the rest": 4}, "shares_of_the_highest_filled_state_percent": {"Pd 4d": 75, "F 2p": 16, "Pb 6s": 2, "the rest": 7}, "shares_of_the_lowest_empty_state_percent": {"Cu 3d": 48, "Pd 4d": 26, "F 2p": 15, "Pb 6p": 6, "the rest": 6}, "other_spins_edge_below_the_valence_band_top_eV": 0.01, "other_spins_edge_above_the_conduction_band_bottom_eV": 0.31, "top_and_bottom_have_opposite_spins": false}, "ground_state": {"method": "r²SCAN+U", "program": "our DFT code", "energy_above_hull_meV_per_atom": 80, "magnetic_order": "ferromagnetic", "kind_of_order_is_decided_in_this_method": false}, "notes_on_the_results": {"notes": ["The remaining notes are on the crystal's structure and ground state.", "The magnetic order is undecided, since the lowest states are too close to rank with confidence.", "The gap depends on the order: in r²SCAN+U and on the same k-points, another state, with opposed spins and no net moment, has a gap that is 0.11 eV wider.", "The electrons with a U may settle in several states, and this is the lowest that a search found in this cell."]}, "run_times": {"this_property": ["Our DFT code, r²SCAN+U single point with density of states (9 atoms, 5×5×5 k-mesh, 11×11×11 k-mesh for the density of states, spin-polarised): 1.8 min on 16 vCPUs (Intel Xeon)."]}}